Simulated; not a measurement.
{"material": "amorphous Si₂₈Sr₂₆Al₂₃Zr₂₃ oxynitride with 44% N", "nominal_atomic_percent": {"Al": 9.86, "N": 25.13, "O": 31.99, "Si": 12.01, "Sr": 11.15, "Zr": 9.86}, "how_its_cells_were_made": "The learned potential PET-MAD-S 1.6 cooled 6 melts of about 102 atoms (starting temperature 4100 to 4400 K) at 90 to 97 K/ps, with its pressure corrected to DFT's, to 45% of their starting temperature, and then to 300 K in a few ps. VASP, in r²SCAN+rVV10 without spin, then relaxed each glass's atoms and volume at 0 K. Springs kept the hot anions from pairing. So fast a quench leaves more disorder than a real glass has, and the composition may really crystallise or unmix.", "cell": "Number 6 of 6. One cell's values scatter about the glass's.", "atoms_in_the_cell": {"Al": 10, "N": 26, "O": 33, "Si": 13, "Sr": 11, "Zr": 10}, "structure": {"method": "A learned potential's quench, last relaxed in r²SCAN+rVV10 by our DFT code.", "cubic_cell_side_angstrom": 11.338, "positions_angstrom": {"Al": [[1.39, 9.22, 1.51], [1.73, 11.21, 10.63], [6.68, 9.61, 0.24], [1.78, 2.54, 7.46], [4.2, 10.42, 11.2], [8.08, 4.6, 8.81], [9.6, 5.35, 2.32], [11.14, 0.14, 3.06], [5.67, 10.23, 8.68], [0.84, 2.55, 1.01]], "N": [[1.96, 9.29, 8.24], [9.3, 9.18, 4.03], [5.59, 10.9, 1.25], [8.3, 10.46, 0.33], [4.71, 9.61, 7.29], [5.45, 9.37, 10.27], [2.58, 10.3, 0.72], [6.6, 2.2, 5.98], [1.13, 1.98, 5.85], [8.73, 6.57, 3.26], [2.88, 8.36, 5.61], [9.21, 1.78, 0.49], [10.51, 8.79, 7.88], [6.74, 2.62, 0.04], [6.43, 3.8, 8.79], [9.09, 1.04, 8.45], [9.03, 4.24, 10.37], [2.38, 5.45, 5.5], [3.4, 0.23, 9.95], [0.15, 10.24, 9.96], [0.03, 11.18, 7.09], [0.19, 3.96, 11.23], [0.13, 1.83, 2.55], [8.44, 4.05, 1.83], [0.57, 1.3, 11.0], [10.94, 6.31, 9.6]], "O": [[4.49, 6.47, 7.01], [2.72, 6.83, 10.32], [3.44, 1.96, 7.73], [4.34, 2.76, 10.04], [5.28, 4.99, 11.06], [7.31, 9.81, 8.07], [8.87, 3.56, 7.54], [9.35, 0.35, 3.26], [1.78, 8.63, 3.15], [9.59, 2.52, 5.02], [6.73, 8.29, 1.45], [0.21, 2.53, 8.28], [1.84, 6.8, 7.53], [2.04, 4.23, 7.85], [0.67, 10.92, 4.46], [5.65, 0.79, 8.61], [11.07, 5.48, 6.66], [6.39, 4.29, 4.35], [4.71, 2.18, 4.08], [6.8, 8.01, 4.38], [11.2, 10.29, 1.74], [8.85, 7.26, 5.91], [6.95, 10.68, 4.0], [8.06, 6.29, 8.33], [2.44, 3.06, 1.52], [8.82, 11.23, 5.83], [10.08, 6.11, 0.83], [4.35, 7.76, 3.22], [4.01, 10.16, 3.78], [10.58, 4.39, 3.39], [7.22, 1.95, 3.12], [0.62, 8.04, 0.5], [2.62, 10.96, 6.19]], "Si": [[8.32, 3.3, 0.34], [8.57, 10.67, 4.31], [0.43, 9.98, 8.28], [1.16, 0.29, 5.86], [8.45, 7.76, 4.36], [6.27, 2.65, 4.32], [1.35, 5.35, 6.88], [4.15, 1.4, 9.1], [3.22, 8.7, 3.93], [3.08, 9.54, 7.0], [3.06, 6.81, 6.31], [5.75, 3.59, 10.37], [10.46, 5.24, 10.85]], "Sr": [[8.79, 4.78, 5.32], [2.69, 4.49, 10.86], [4.9, 7.0, 9.61], [4.62, 4.05, 6.47], [0.16, 8.51, 5.19], [5.0, 0.24, 5.68], [9.48, 8.32, 1.5], [6.48, 7.84, 6.74], [1.5, 3.68, 3.85], [3.53, 0.97, 2.28], [6.38, 5.77, 2.37]], "Zr": [[10.27, 1.88, 6.77], [9.96, 6.85, 7.87], [9.56, 2.56, 2.97], [7.23, 0.89, 1.25], [10.58, 2.5, 10.02], [7.25, 2.08, 7.83], [9.11, 10.47, 7.68], [5.81, 9.27, 2.99], [1.12, 7.8, 9.92], [10.21, 11.19, 0.1]]}}, "density": {"method": "The volume that VASP's r²SCAN+rVV10 gave after the learned potential's quench.", "known_error": "It was 4% from the measured density (root mean square) in 45 oxide glasses and dense films.", "g_per_cm3": 3.88}, "thermal_conductivity": {"method": "Calculated by the harmonic theory of Allen and Feldman, in r²SCAN+rVV10 without spin, by our plane-wave PAW DFT code. That relaxed the cell's atoms again at its volume, to 0.003 eV/Å, and found its force constants by perturbation theory, at 500 eV and Γ. They were interpolated to 4×4×4 wavevectors, with the long-ranged forces of the Born charges. A mode's diffusivity sums its couplings to the others by the heat flux, and we gave that sum's delta function a Gaussian's standard deviation of 1.2 meV, which is four spacings of the lower half of the modes. The modes have Bose–Einstein statistics, and the structure is frozen at every temperature. Anharmonicity, the long free paths of sound waves, any electrons' heat and a film's interfaces are left out.", "known_error": "It usually reads low, and it failed its check on films. For about 55 bulk oxide glasses at room temperature, it gave a median 0.8 of the measured value, and 0.65 to 1.1 for eight in ten. About a quarter of those were measured as diffusivities, which we multiplied by our own heat capacities. For 19 oxide and nitride films the median was 0.8 too, but that range was 0.5 to 1.6, and it predicted the changes between one laboratory's films no better than assuming none. In–Zn and In–Ga–Zn oxides read 0.45 to 0.75, and no oxide of Hf or Zr could be checked. Other temperatures are nearly unchecked, and the cold values can be much lower still, as Si₃N₄'s was at 100 K.", "at_300_k_w_per_m_k": 0.728, "along_x_y_and_z_at_300_k_w_per_m_k": [0.723, 0.736, 0.725], "by_temperature_w_per_m_k": {"100 K": 0.368, "150 K": 0.508, "200 K": 0.606, "250 K": 0.677, "300 K": 0.728, "400 K": 0.795, "500 K": 0.834, "600 K": 0.859}}, "dielectric_response": {"method": "Perturbation theory in r²SCAN+rVV10 by our DFT code, on a shifted 2×2×2 mesh, with the ions' part from the harmonic modes at Γ. One soft mode can dominate that part in a cell.", "known_error": "These weren't themselves checked against measurements. In 356 oxide cells both constants were a median 2% above those of a method in VASP, whose static constant erred by about 25% against measured oxides. That one was 1.6 to 1.8 times too high for five of nine films with much La or Zr, and only 0.4 to 0.6 of the four highest measured constants, those of Nb₂O₅, SrTa₂O₆, LaLuO₃ and a bismuth borate.", "electronic_dielectric_constant": 3.82, "static_dielectric_constant": 12.2, "mean_born_charges_e": {"Al": 2.51, "N": -2.53, "O": -2.13, "Si": 3.12, "Sr": 2.55, "Zr": 4.25}}, "run_times": ["r²SCAN+rVV10 relaxation, perturbation theory with a field and Allen–Feldman sums in our DFT code (103 atoms): 568 s on 16 vCPUs (AMD EPYC)."]}